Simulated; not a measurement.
{"film": "amorphous In–Ga–Zn oxide (In:Ga:Zn = 1:1:2)", "defect": "one added F", "series": "Added F atoms in amorphous In–Ga–Zn oxide (In:Ga:Zn = 1:1:2), from site to site", "method": "Plane-wave PAW DFT in our DFT code, at the one k-point (¼, ¼, ¼) and at the film's own fixed lattice. r²SCAN found the structures, with the middle of a smooth cutoff at 330 eV in the searches and then at 540 eV. HSE06, DD-PBE0 and HISS are single points at those structures, at 510 eV. DD-PBE0 has 1/ε∞ = 0.28 of exact exchange, by the film's calculated ε∞, and HISS is a double range-separated hybrid. An even number of electrons was relaxed without spin, and then tested for a lower magnetic state in r²SCAN, but not in the hybrids. \"HSE06, relaxed\" is no single point, but has each structure converged again in HSE06. At each charge DFT relaxed starting structures about the site. Where a first round of those gave a form of the wanted sort, with an even number of electrons, a learned potential proposed more. The lowest form of that sort was taken, which needn't be the lowest in the cell. Where hops were searched, it then settled, step by step, into any lower minimum that it reaches with its charge kept, either over less than 0.2 eV or, if that minimum is no hop away, by a way no higher than its lowest hop. The film wasn't annealed about it. Only the ion F⁻ was searched, between the film's atoms or in the place of an O that it pushes out. The first starts lay within about 3.5 Å of the chosen O, and were followed wherever they relaxed to. A formation energy has the Fermi level at the same method's conduction edge, counts F from ½F₂ at rest, and has Kumagai and Oba's correction for a charge's images. The edges are from a 2×2×2 mesh through Γ. Electrons that spread over more than a quarter of the atoms are the band's, and give no value. Atoms' charges and spins, lengths and harmonic wavenumbers are r²SCAN's, the last with all but the defect's own atoms held. A free energy adds the ideal gases, those atoms' modes and an O₂'s spin states, less the chosen O's three modes for each O of the film that those atoms include or replace, and no other change in the film's vibrations or edges. To see whether the glass itself had relaxed, each of r²SCAN's forms was undone and relaxed, which can miss a gain. A form one hop away wasn't, and may include one. It's the end of a hop that was recorded, and others may end lower. In, Ga and Zn count as bonded to O, F or N within 2.65, 2.35 and 2.5 Å, and to Cl within 0.35 more. Two anions are bonded within 2.1 Å, or 2.3 with Cl. A metal's count of O leaves out an added O₂. Its bond to O is broken or made if it passes that length by 0.15 Å on both sides. Coordinates are in Å from the middle of the defect's anions, or from the O that has most of a lone hole, as are a form's distances to the chosen site and to other forms. The film's change leaves out any atom that is added or taken out, with its bonds.", "film's_making": "The film is modelled by 8 cubic, periodic and stoichiometric cells of 162 atoms, with no surface and no hydrogen of their own. A learned potential cooled each from a melt, at 30 K/ps from 1,900 to 700 K, at no pressure. Most compositions were cooled more slowly, but those like this one then tend to crystallise. r²SCAN relaxed the cells to zero pressure, though a cube keeps a shear stress of about 1 GPa, and aged them: it put a vacancy (neutral, and +2) or a proton at each O, or a hydride beside each metal atom, relaxed, undid that and relaxed again, and kept any form that was over 0.04 eV lower with no O–O or metal–metal bond. A wider search can still find lower ones. A sputtered or ALD film isn't made so, and its structure may differ.", "known_errors": "At 30 sites of ten such defects in three compositions, r²SCAN's search was repeated with up to twice the starts and other random shakes. Of their 55 forms, 51 kept their energy within 0.05 eV. The other four differed by 0.3 to 0.5 eV (20 to 35% of r²SCAN's mean gap), two each way, so a search can miss a lower form. In cells four times as large, relaxed again in r²SCAN at the lower cutoff and with no new search, 55 formation energies moved by 0.13 eV, and 39 levels by 0.12 (root mean squares; both about 9% of that gap). Those of charged added O, of two holes and of two trapped electrons moved by up to 0.5. At the same structures, 16 r²SCAN levels differed in VASP by 0.04 eV, and 47 formation energies by 0.08 (root mean squares; 3 and 6% of that gap).", "lab_check": "No energy or level of this defect in an amorphous film was compared with a measurement, so those and their trends with composition are unchecked. In crystals, the enthalpies of making ZnF₂ and GaF₃ from their metals' oxides and F₂, with O₂ given off, were compared with measured ones, at 298 K and with r²SCAN's harmonic modes. HSE06's were 2.5% off (0.05 eV for each F; a root mean square), within our bar of 0.2 eV, r²SCAN's and DD-PBE0's 3%, and HISS's 6%. HSE06's gap of amorphous InGaZnO₄ is 21% under measured ones, and DD-PBE0's and HISS's are 8 to 9% over.", "cell": {"atoms": "In18 Ga18 Zn36 O90", "side_Å": 12.91, "film's_density_g/cm³": 5.67}, "site": "cell 7, site 139, an O that was chosen at random, apart from its cell's others", "cell's_gap_eV": {"r²SCAN": 1.4, "HSE06": 2.58, "DD-PBE0": 3.57, "HISS": 3.47, "HSE06, relaxed": 2.64}, "calculated_static_permittivity_in_the_correction": 11.5, "charges": [{"charge": "−1", "starting_structures": "45", "it_is": "a fluoride ion", "its_anions": [{"atom": "F", "its_metals_(and_how_many_O_each_has)": "In at 2.14 Å (5 O), In at 2.17 Å (5 O)", "Bader_charge_e": -0.79}], "from_the_chosen_site_Å": 4.72, "film's_change": {"furthest_move": "O by 0.61 Å", "move_over_0.5_Å": "1 O"}, "atoms_within_3.5_Å_xyz": "F 0.00 0.00 0.00; In -1.89 -0.74 -0.66; In -0.20 1.98 0.87; O -1.87 1.57 -0.81; O 1.90 1.56 1.04; O 0.65 -1.19 2.44; Zn 2.22 1.47 -0.93; O 0.67 -2.74 -0.33; O -0.83 -1.25 -2.47; Zn 2.34 -0.21 1.78; O -1.40 1.11 2.38; O 2.45 -0.35 -1.64; O -2.15 -1.55 1.41; Zn 0.94 -0.52 -2.84; Ga -1.09 -0.74 2.73; O 0.43 3.03 -1.05; Ga -0.86 2.29 -2.18; Zn 2.35 -2.16 -0.87; Zn 0.43 -3.00 1.48", "its_own_atoms'_wavenumbers_cm⁻¹": [381, 342, 171], "formation_energy_eV": {"r²SCAN": -3.45, "HSE06": -3.44, "DD-PBE0": -3.92, "HISS": -4.13, "HSE06, relaxed": -3.46}, "of_which_the_images'_correction_in_r²SCAN_eV": 0.14, "to_add_for_a_free_energy_eV": {"against": "1 bar of F₂", "100 °C": 0.33, "250 °C": 0.45}}], "note_on_the_runs": "A run of rough relaxations has up to four, with the time of all and the steps of the longest.", "run_times": ["rough r²SCAN relaxations of a search, in our DFT code, 13 runs (162 to 163 atoms): 66 to 1,581 s each on 4 vCPUs (AMD EPYC, Intel Xeon).", "relaxations with a learned potential, and not DFT (163 atoms): 7 s on one shared H100.", "r²SCAN relaxation and single point, in our DFT code (163 atoms): 307 s on 8 vCPUs (Intel Xeon).", "single points in HSE06, DD-PBE0, HISS, with the search for lower states, in our DFT code (163 atoms): 51 s on one H100.", "HSE06 relaxation and single point, in our DFT code (163 atoms): 32 s on one H100.", "r²SCAN force constants by finite differences, in our DFT code, 2 runs (162 to 163 atoms): 238 to 506 s each on 8 vCPUs (AMD EPYC, Intel Xeon).", "the molecule F₂ in each method, with its modes, in our DFT code (2 atoms): 385 s on 8 vCPUs (Intel Xeon).", "rough r²SCAN relaxations of a search, in our DFT code (162 atoms): 50 s on 8 vCPUs (AMD EPYC).", "r²SCAN relaxation and single point, in our DFT code (162 atoms): 19 s on one H200.", "single points in HSE06, DD-PBE0, HISS, with the search for lower states, in our DFT code (162 atoms): 43 s on one H200.", "HSE06 relaxation and single point, in our DFT code (162 atoms): 20 s on one H200.", "single points in r²SCAN, HSE06, DD-PBE0, HISS, with the search for lower states, in our DFT code (162 atoms): 115 s on one H200.", "single points in HSE06, with the search for lower states, in our DFT code (162 atoms): 37 s on one H200."]}